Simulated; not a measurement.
{"formula": "Mg4RhSn2", "space_group": "Cmmm", "property": "electric field gradients and quadrupole couplings", "method": {"name": "r²SCAN", "program": "dft", "known_error": "In our tests on 74 crystals, 83 quadrupole couplings of various elements lay typically 10% from the measured ones, and within 25% four times in five, though small ones can be far off."}, "notes": ["The gradients are for atoms at rest. Vzz is the tensor's principal value of largest size. A coupling is the size of eQVzz/h, for the isotope's tabulated quadrupole moment Q (Stone, IAEA, INDC(NDS)-0833, 2021). A site's number counts its element's sites in the structure's order.", "Spin–orbit coupling is left out, which can move the gradients at and beside Sn. In our tests it moved some heavy elements' by next to nothing, and Bi's in Bi₂Se₃ by over half."], "caution": "Some of these results are doubtful; see the notes after them.", "structure": {"cell": {"a": 8.069, "b": 8.411, "c": 4.336}, "sites": [["Mg", "4e", 0.25, 0.25, 0], ["Mg", "4h", 0.2781, 0, 0.5], ["Rh", "2a", 0, 0, 0], ["Sn", "4j", 0, 0.2184, 0.5]], "relaxed_in": "r²SCAN", "starting_structure": "a calculated one from the Alexandria database"}, "values": {"sites": {"Mg1": {"Vzz_1e21_V_per_m2": 1.99, "asymmetry": 0.85, "Vzz_axis": "at 85° to its shortest bond (to Rh)", "isotope": "25Mg", "quadrupole_coupling_size_MHz": 9.58, "highest_NQR_line_MHz": 2.6}, "Mg2": {"Vzz_1e21_V_per_m2": -0.44, "asymmetry": 0.05, "Vzz_axis": "along b", "isotope": "25Mg", "quadrupole_coupling_size_MHz": 2.14, "highest_NQR_line_MHz": 0.641}, "Rh": {"Vzz_1e21_V_per_m2": 1.32, "asymmetry": 0.11}, "Sn": {"Vzz_1e21_V_per_m2": 2.88, "asymmetry": 0.94}}}, "ground_state": {"method": "r²SCAN", "program": "dft", "energy_above_hull_meV_per_atom": 112, "magnetic_order": "none"}, "notes_on_the_results": {"notes": ["At Rh and Sn, a coarser mesh of k-points may change the gradient by up to a quarter, or by 0.04 × 10²¹ V/m² where it is small.", "Where the asymmetry is near 1, Vzz's sign and axis say little."]}, "run_times": {"this_property": ["r²SCAN single point with electric field gradients, 2 runs (7 atoms): 10 s (1,296 k-points) and 17 s (2,600 k-points) on 16 vCPUs (AMD EPYC)."]}}